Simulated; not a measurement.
{"series": "cyclo[C(CHC)CHCHCHCH]* → CHCHCHC(CH)CHC* on Ru(0001)", "what_changes": "the layer that covers the face", "about": "These values are gathered from the members' own records, and the series may have further members that aren't given here. A pair of members is compared in the methods that have both. The methods disagree on it if two put it in opposite orders, each by more than any stated margin, and it's otherwise too close to tell if one is within that margin. Signs are counted likewise. A percentage is null where the mean size is within the margin. Agreement between methods doesn't show that they're right.", "quantities": [{"quantity": "the top above the reactants, in eV", "methods_and_checks": ["Plane-wave PAW DFT. rev-vdW-DF2 made the structures and vibrations, from starts that learned potentials proposed, and r²SCAN+rVV10, optB88-vdW and RPBE are single points on those structures. optB88-vdW is close kin to rev-vdW-DF2, so their agreement shows little. RPBE has no dispersion, so it binds large fragments too weakly, to the slab and to each other. A star marks what is adsorbed. Energies are electronic, with no zero-point energy unless they say so. PET-MAD ran with D3 dispersion. A covered cell keeps its whole layer, and no barrier to getting through that is counted. Against 15 barriers of small molecules on Ru, Rh, Ir and NiAl, derived from measurements (three are those of functionals that match molecular beams, one of them RPBE), the mean absolute error was 0.41 eV (46% of the mean size) in rev-vdW-DF2, 0.50 (55%) in r²SCAN+rVV10, 0.35 (39%) in optB88-vdW and 0.16 (18%) in RPBE. On average rev-vdW-DF2 put the 7 from the gas 0.56 eV (77%) too low, the 5 splittings on the surface 0.29 eV (31%) too low and the 3 recombinations 0.28 eV (22%) too high. In rev-vdW-DF2, 29 differences between them of over 0.2 eV (0.87 on average) were 58% off, and 86% had the right sign. So rev-vdW-DF2 missed our pass mark (0.2 eV and 25%, with differences under 50% off and 85% right in sign). RPBE met it. Trends between faces are barely tested. No measured case had a halogen, a precursor or a large ligand, or was on Mo or a silicide. That check is of clean faces. Among spectators only two values were checked, water's binding among O on Ru and CO's barrier to burning among O on Rh (with 0.44 of a layer, against the measured 0.5), and the mean absolute error was 0.18 eV (20% of the mean size) in rev-vdW-DF2, 0.33 (37%) in r²SCAN+rVV10, 0.18 (21%) in optB88-vdW and 0.27 (30%) in RPBE. These are too few for a pass."], "members": [{"member": "none", "rev-vdW-DF2": 0.95, "r²SCAN+rVV10": 1.0, "optB88-vdW": 1.01, "RPBE": 1.0}, {"member": "CN*, 2 in the cell, or 2.0 a nm²", "rev-vdW-DF2": 0.99, "r²SCAN+rVV10": 1.04, "optB88-vdW": 1.06, "RPBE": 1.09}, {"member": "O*, 4 in the cell, or 3.9 a nm²", "note": "Its own record lists doubts. ", "rev-vdW-DF2": 1.13, "r²SCAN+rVV10": 1.17, "optB88-vdW": 1.21, "RPBE": 1.18}], "agreement": {"margin": 0.05, "all methods but RPBE": {"on_each_member's_sign": {"agree": 3, "disagree": 0}, "on_each_pair's_order": {"agree": 2, "disagree": 0, "too_close_to_tell": 1}}, "all methods": {"on_each_member's_sign": {"agree": 3, "disagree": 0}, "on_each_pair's_order": {"agree": 2, "disagree": 0, "too_close_to_tell": 1}}, "r²SCAN+rVV10 against rev-vdW-DF2": {"on_each_member's_sign": {"agree": 3, "disagree": 0}, "on_each_pair's_order": {"agree": 2, "disagree": 0, "too_close_to_tell": 1}, "mean_difference": 0.0467, "mean_absolute_difference_as_percent_of_the_mean_size": 4.6, "mean_absolute_difference_in_changes_between_members_as_percent_of_their_mean_size": 5.6}, "optB88-vdW against rev-vdW-DF2": {"on_each_member's_sign": {"agree": 3, "disagree": 0}, "on_each_pair's_order": {"agree": 2, "disagree": 0, "too_close_to_tell": 1}, "mean_difference": 0.07, "mean_absolute_difference_as_percent_of_the_mean_size": 6.8, "mean_absolute_difference_in_changes_between_members_as_percent_of_their_mean_size": 11.1}, "RPBE against rev-vdW-DF2": {"on_each_member's_sign": {"agree": 3, "disagree": 0}, "on_each_pair's_order": {"agree": 2, "disagree": 0, "too_close_to_tell": 1}, "mean_difference": 0.0667, "mean_absolute_difference_as_percent_of_the_mean_size": 6.5, "mean_absolute_difference_in_changes_between_members_as_percent_of_their_mean_size": 27.8}}}]}